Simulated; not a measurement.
{"formula": "YVSeS3", "space_group": "P-1", "property": "refractive index and optical absorption", "method": {"name": "r²SCAN+rVV10 by independent particles, moved to HSE06's gap, without excitons, local fields, phonons or spin–orbit coupling", "program": "dft", "known_error": "In our tests on 54 crystals with direct gaps over 1.2 eV, it missed the refractive index measured below the gap by 3% on average, while Abbe numbers were about a quarter too high, and absorption near the edge was often only half the measured."}, "notes": ["Local fields would lower the index and the absorption most for light polarised perpendicular to its layers. In our tests on four layered semiconductors, that index less the one within the layers was 0.2 to 0.6 too high, so a large birefringence may be half the real one, and a small one many times too small or of the wrong sign.", "The onsets share the error of HSE06's gap. We have no test on such crystals, and in our tests on other compounds of early transition metals HSE06 was usually wider than the measured gap, mostly an edge of absorption, by 0.4 to 1.0 eV.", "Coordinates of k are in the reciprocal axes of the conventional cell.", "The remaining notes are on the crystal's structure and ground state.", "The gap in r²SCAN+rVV10 is typically 20 to 30% too narrow, by our tests."], "caution": "Some of these results are doubtful; see the notes after them.", "values": {"refractive_index_at_long_wavelengths": 2.66, "electronic_permittivity": 7.09, "refractive_index_at_589_nm": 3.16, "refractive_index_at_589_nm_by_polarisation": {"at 40° from c": 2.84, "at 32° from b": 3.07, "at 19° from a": 3.51}, "birefringence_at_long_wavelengths": 0.317, "birefringence_at_589_nm": 0.668, "abbe_number": null, "onset_of_direct_absorption_at_1_per_μm_eV": 2.11, "onset_above_band_gap_eV": 0.28, "onset_of_direct_absorption_at_10_per_μm_eV": 2.42, "direct_absorption_at_589_nm_per_μm": 0.93, "efficiency_of_an_ideal_solar_cell_0.5_μm_thick_by_direct_absorption_percent": 17.8}, "structure": {"cell": {"a": 6.538, "b": 6.71, "c": 6.998, "alpha": 86.5, "beta": 91.49, "gamma": 80.67}, "sites": [["Y", "2i", 0.2044, 0.2006, 0.0601], ["V", "2i", 0.2901, 0.7622, 0.8039], ["Se", "2i", 0.4466, 0.2572, 0.3941], ["S", "2i", 0.0664, 0.0321, 0.7396], ["S", "2i", 0.1043, 0.5243, 0.7812], ["S", "2i", 0.4058, 0.7822, 0.0906]], "relaxed_in": "r²SCAN+rVV10", "starting_structure": "a calculated one from the Open Quantum Materials Database"}, "ground_state": {"method": "r²SCAN+rVV10", "program": "dft", "energy_above_hull_meV_per_atom": 132, "magnetic_order": "none"}, "notes_on_the_results": {"notes": ["Every transition is moved up by 0.68 eV, which makes the least direct gap 1.93 eV, as in HSE06. The band gap in HSE06 is 1.83 eV, and without phonons nothing is absorbed between the two.", "The transition across r²SCAN+rVV10's least direct gap, at a point near k = (0.14, 0.02, 0.2), is forbidden or nearly so: its Kane energy 2|p|²/m is under 0.01 eV. The first transition at that point whose mean Kane energy is 1 eV or more lies 2.83 eV higher.", "Some polarisation reaches 1 per μm at 2.06 eV, and at 2.38 eV all of them do, a spread of 0.32 eV. The first polarisation lies at 31° from b and the last at 31° from c, 85° apart.", "Up to 9 eV, the mean ε₂, smoothed by 0.1 eV, has peaks of 8.8 at 4.3 eV and 5.0 at 7.0 eV.", "Light of 589 nm lies above the direct gap, so the index there is the real part of a complex one, which we haven't tested and which can change fast with the wavelength. The mean index rises by 0.2849 from 656 to 486 nm, for an Abbe number of 7.6, which doesn't count, since the crystal absorbs at or near those wavelengths.", "Sunlight (AM1.5G) offers 18.9 mA/cm² above the band gap of 1.83 eV, of which a film 500 nm thick on a mirror, with no reflection at its front, absorbs 12.7 by direct transitions. With only the radiative loss of a perfect absorber with that gap, a film's efficiency would be 17.8%."]}, "run_times": {"this_property": ["HSE06 single point with band energies (12 atoms, 48 k-points, bands at 7 k-points): 32 s on 16 vCPUs (AMD EPYC).", "r²SCAN+rVV10 single point with independent-particle optics (12 atoms, 60 k-points, 134 bands, k·p interpolation between the k-points): 30 s on 16 vCPUs (AMD EPYC).", "r²SCAN+rVV10 single point with independent-particle optics (12 atoms, 60 k-points, 1 k-point for the optics, 39 empty bands): 15 s on 16 vCPUs (AMD EPYC).", "Together these used 21 vCPU-minutes."]}}